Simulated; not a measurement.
{"formula": "Y7Zn", "space_group": "P4/mmm", "property": "altermagnetism and spin splitting", "method": {"name": "r²SCAN", "program": "dft", "known_error": "Its classing of a given order agreed with a second analysis for all 137 antiferromagnets in our tests, so it is as sure as the calculated order and structure."}, "caution": "The crystal's structure or ground state is in some doubt; see the notes after the results.", "values": {"is_altermagnet": false, "largest_spin_moment_within_a_sphere_μB": 0.29}, "structure": {"cell": {"a": 3.604, "c": 18.958}, "sites": [["Y", "1a", 0, 0, 0], ["Y", "2g", 0, 0, 0.2699], ["Y", "2h", 0.5, 0.5, 0.1362], ["Y", "2h", 0.5, 0.5, 0.4075], ["Zn", "1b", 0, 0, 0.5]], "relaxed_in": "r²SCAN", "starting_structure": "a calculated one from the Alexandria database"}, "ground_state": {"method": "r²SCAN", "program": "dft", "energy_above_hull_meV_per_atom": 41, "magnetic_order": "antiferromagnetic"}, "notes_on_the_results": {"notes": ["In the calculated order, spins are parallel out to 3.51 Å, and opposed in half of the Y1–Y1 pairs at 3.60 Å and in half of the Y4–Y4 pairs at 3.60 Å. An element's sites are numbered as they come in the structure. The real crystal's pattern can be another.", "It isn't an altermagnet, since a translation takes one spin's atoms to the other's, which makes the two spins' bands the same at every k-point. None of the orders that were searched is one.", "The remaining notes are on the crystal's structure and ground state.", "DFT often gives a metal weak moments that the real one lacks, so this one's may not be real.", "In its magnetic order, a distortion shifts atoms by up to 0.02 Å, which is averaged out in the structure that is given."]}}